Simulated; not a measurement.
{"formula": "Ca2PtO4", "space_group": "Cmmm", "property": "Seebeck coefficient against doping and temperature", "of": {"carriers": "electrons"}, "method": {"name": "Boltzmann equation at a constant relaxation time, on HSE06's bands with spin–orbit coupling, as our own script fitted them to its levels and r²SCAN's", "program": "The DFT code and BoltzTraP2 26.3.1", "known_error": "In our only tests with gaps over 1 eV in r²SCAN, on three oxides and TiCoSb, whose gaps reach 2.2 eV, it fell short of all 14 measured coefficients, typically by a third."}, "notes": ["BoltzTraP2 interpolated the bands from 293 k-points that symmetry leaves distinct, and misses further points near the edges by about 1 meV.", "Each mass is that of one parabolic band with as many electrons and the same conductivity or Seebeck coefficient.", "The values without an axis are for grains of all orientations side by side.", "While one sign of carrier conducts, the coefficient depends on how the relaxation time changes with energy, and not on its length. The second set of values has scattering in proportion to the density of states, which in doped crystals missed measurements by more, nearly always falling short, and sometimes had the wrong sign.", "Doping only moves the Fermi level in the static crystal's bands, which is crude at 10²¹ per cm³. Phonon drag and polarons are left out, and whether the crystal can be so doped or so heated isn't calculated.", "The remaining notes are on the crystal's structure and ground state.", "In our tests on compounds of Rh, Ir, Pd, Pt or Au with oxygen or a halogen, the gap in r²SCAN was typically 30 to 50% narrower than HSE06's, which may itself be too wide."], "caution": "Some of these results are doubtful; see the notes after them.", "values": {"net_doping_per_cm3": [1e+18, 1e+19, 1e+20, 1e+21], "seebeck_coefficient_microvolt_per_K": {"300 K": [-656, -458, -265, -105], "600 K": [-750, -552, -355, -168], "900 K": [-796, -598, -400, -206]}, "seebeck_coefficient_with_scattering_by_density_of_states_microvolt_per_K": {"300 K": [-586, -389, -197, -47], "600 K": [-690, -492, -297, -125], "900 K": [-769, -570, -374, -197]}, "seebeck_coefficient_by_axis_microvolt_per_K": {"a": {"300 K": [-661, -463, -270, -109], "600 K": [-746, -548, -350, -159], "900 K": [-778, -580, -381, -183]}, "b": {"300 K": [-625, -427, -232, -54], "600 K": [-700, -502, -304, -114], "900 K": [-752, -554, -357, -167]}, "c": {"300 K": [-664, -466, -273, -113], "600 K": [-763, -564, -368, -182], "900 K": [-811, -613, -415, -222]}}, "conductivity_over_relaxation_time_1e18_per_ohm_m_s": {"300 K": [0.019, 0.19, 1.9, 15], "600 K": [0.014, 0.14, 1.4, 12], "900 K": [0.011, 0.11, 1.1, 10]}, "conductivity_over_relaxation_time_by_axis_1e18_per_ohm_m_s": {"a": {"300 K": [0.016, 0.16, 1.6, 14], "600 K": [0.012, 0.12, 1.2, 11], "900 K": [0.0093, 0.092, 0.91, 8.2]}, "b": {"300 K": [0.011, 0.1, 0.99, 5.8], "600 K": [0.0055, 0.055, 0.53, 3.8], "900 K": [0.0035, 0.035, 0.34, 2.8]}, "c": {"300 K": [0.031, 0.31, 3.1, 27], "600 K": [0.025, 0.25, 2.5, 23], "900 K": [0.021, 0.21, 2.1, 20]}}, "fermi_level_above_the_conduction_band_bottom_eV": {"300 K": [-0.13, -0.07, -0.01, 0.08], "600 K": [-0.33, -0.21, -0.09, 0.05], "900 K": [-0.55, -0.37, -0.19, 0.0]}, "conductivity_mass_in_electron_masses": {"300 K": [1.5, 1.5, 1.5, 1.8], "600 K": [2.0, 2.0, 2.0, 2.3], "900 K": [2.5, 2.5, 2.5, 2.7]}, "seebeck_mass_in_electron_masses": {"300 K": [3.5, 3.5, 3.6, 3.8], "600 K": [3.6, 3.6, 3.6, 3.6], "900 K": [3.5, 3.5, 3.5, 3.4]}, "highest_power_factor_over_relaxation_time_1e10_W_per_m_K2_s": {"300 K": 18, "600 K": 35, "900 K": 44}, "doping_at_that_power_factor_per_cm3": {"300 K": 5e+20, "600 K": 1e+21, "900 K": 1e+21}, "seebeck_coefficient_at_that_power_factor_microvolt_per_K": {"300 K": -146, "600 K": -171, "900 K": -206}, "gap_of_these_bands_eV": 3.15}, "structure": {"cell": {"a": 6.782, "b": 9.212, "c": 3.229}, "sites": [["Ca", "4e", 0.25, 0.25, 0], ["Pt", "2c", 0.5, 0, 0.5], ["O", "4g", 0.3115, 0, 0], ["O", "4j", 0, 0.2759, 0.5]], "relaxed_in": "r²SCAN", "starting_structure": "a calculated one, made by putting other elements into a structure from the Materials Project or the Crystallography Open Database and relaxing it with the learned potential PET-OMat"}, "ground_state": {"method": "r²SCAN", "program": "dft", "energy_above_hull_meV_per_atom": 6, "magnetic_order": "none"}, "notes_on_the_results": {"notes": ["The bands are r²SCAN's, corrected by a fit to HSE06's own levels at 64 k-points. Near the edges the fit misses a point that is left out of it by about 1 meV, on average.", "The bands have a gap of 3.15 eV, against a gap of 1.74 eV in r²SCAN with spin–orbit coupling.", "Within 0.3 eV of their bottom, the conduction bands have minima at a point near k = (0.47, 0, 0.33) (4 valleys) and at the zone-boundary point k = (0, 1, 0) (one valley, 0.27 eV higher). Here k is in the reciprocal axes of the conventional cell. Valleys with a barrier of under 15 meV between them count as one.", "The highest power factor is sought among the dopings of 10¹⁷ to 10²¹ per cm³ that give the coefficient the carriers' own sign, and leave the Fermi level within 0.5 eV of the gap. At 900 K it is still rising at one of those limits.", "The remaining notes are on the crystal's structure and ground state.", "The crystal lies 6 meV per atom above another structure of this formula, one from OQMD in space group Pbam."]}, "run_times": {"this_property": ["r²SCAN+SOC single point with band energies, 3 runs (7 atoms, 96 k-points): from 11 s to 20 s (both of those: bands at 120 k-points) on 16 vCPUs, summing to 48 s.", "r²SCAN+SOC single point with band energies, 3 runs (7 atoms, 96 k-points): from 10 s (bands at 8 k-points) to 31 s (bands at 29 k-points) on 4 vCPUs (Intel Xeon), summing to 57 s.", "Gaussian-process model of a hybrid's correction to the bands, 3 runs: 1 to 2 s each on 4 vCPUs (Intel Xeon), summing to 4 s.", "HSE06+SOC single point with band energies, 2 runs (7 atoms, 54 k-points, light settings): 33 s (bands at 20 k-points) and 39 s (bands at 28 k-points) on 16 vCPUs (Intel Xeon).", "BoltzTraP2, band interpolation and Boltzmann transport (7 atoms, 5 bands, 293 irreducible k-points): 6 s on 4 vCPUs (Intel Xeon).", "BoltzTraP2, band interpolation and search for valleys (7 atoms, 5 bands, 293 irreducible k-points): 3 s on 4 vCPUs (Intel Xeon).", "Together these used 37 vCPU-minutes."]}}